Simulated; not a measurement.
{"formula": "BaPd2As2", "space_group": "I4/mmm", "property": "sound speeds, the Debye temperature, and rough estimates of the thermal conductivity", "method": {"name": "Christoffel's equation for sound, starting from the crystal as relaxed in PBE+D3", "program": "dft", "run_in": "PBE+D3", "by_quantity": ["Debye temperature, longitudinal speed of sound, transverse speed of sound: PBE+D3, from the elastic constants"], "in_general": "The elastic constants, from strained cells in the ground state's own method, give the speeds and the Debye temperature. Cahill's model gives the conductivity of a glass, and Slack's formula a rough one for the crystal, with no scattering calculated and the anharmonicity guessed from Poisson's ratio. In our test on 51 measured crystals, with r²SCAN's elastic constants, Slack's was typically off by a factor of 2.6, either way. The ground state's own program gives the stresses. Our own scripts fit the elastic constants to them, and apply the published formulas."}, "caution": "Some of these results are doubtful; see the notes after them.", "structure": {"cell": {"a": 4.463, "c": 10.374}, "sites": [["Ba", "2a", 0, 0, 0], ["Pd", "4d", 0, 0.5, 0.25], ["As", "4e", 0, 0, 0.3729]], "relaxed_in": "PBE+D3", "starting_structure": "a calculated one from the Materials Project"}, "values": {"longitudinal_sound_speed_of_a_polycrystal_in_km/s": 4.07, "shear_sound_speed_of_a_polycrystal_in_km/s": 2.17, "Debye_mean_of_the_sound_speeds_in_km/s": 2.41, "highest_sound_speed_in_any_direction_in_km/s": 4.26, "lowest_sound_speed_in_any_direction_in_km/s": 1.83, "acoustic_impedance_of_a_polycrystal_in_MRayl": 32.7, "Debye_temperature_from_the_elastic_constants_in_K": 262, "least_lattice_thermal_conductivity_at_300_K_by_Cahill's_model_in_W/(m_K)": 0.59, "lattice_thermal_conductivity_at_300_K_by_Slack's_formula_in_W/(m_K)": null}, "notes_on_the_results": {"notes": ["Sound, from the elastic constants by the DFT code's PBE+D3: in a polycrystal 4.07 km/s lengthwise and 2.17 in shear, from a bulk modulus of 82.3 GPa, a shear modulus of 37.9 GPa and a density of 8.04 g/cm³. Its acoustic impedance is 32.7 MRayl.", "The three waves' speeds in km/s are 4.24, 2.36 and 1.92 along a; 3.72, 2.36 and 2.36 along c. Over all directions they range from 1.83 to 4.26.", "Debye temperature: 262 K, from a mean speed of 2.41 km/s, which is over the single crystal's directions and weights the slowest waves most.", "Cahill's model gives 0.59 W/(m K) at 300 K for the conductivity that its lattice would have as a glass, which is roughly the least that it could have.", "In PBE+D3 it is a metal, whose electrons carry and scatter heat, so Slack's estimate is left out.", "A strain moves atoms by up to 0.10 Å, so a constant may depend on the strain's size."]}, "run_times": {"this_calculation": ["PBE+D3 relaxation in a fixed cell for the elastic constants, 5 runs (5 atoms, 15×15×15 k-mesh): from 12 s (2 steps) to 4.3 min (10 steps) on 16 vCPUs, summing to 7.1 min.", "PBE+D3 single point for the elastic constants (5 atoms, 15×15×15 k-mesh): 26 s on 4 vCPUs (Intel Xeon).", "Together these used 1.9 vCPU-hours."]}}